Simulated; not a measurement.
{"series": "RhCl(PF3)2* → RhCl(PF3)* + PF3* on Rh(111)", "what_changes": "the layer that covers the face", "about": "These values are gathered from the members' own records, and the series may have further members that aren't given here. A pair of members is compared in the methods that have both. The methods disagree on it if two put it in opposite orders, each by more than any stated margin, and it's otherwise too close to tell if one is within that margin. Signs are counted likewise. A percentage is null where the mean size is within the margin. Agreement between methods doesn't show that they're right.", "quantities": [{"quantity": "the top above the free molecule, in eV", "methods_and_checks": ["Plane-wave PAW DFT. rev-vdW-DF2 made the structures and vibrations, from starts that learned potentials proposed, and r²SCAN+rVV10, optB88-vdW and RPBE are single points on those structures. optB88-vdW is close kin to rev-vdW-DF2, so their agreement shows little. RPBE has no dispersion, so it binds large fragments too weakly, to the slab and to each other. A star marks what is adsorbed. Energies are electronic, with no zero-point energy unless they say so. PET-MAD ran with D3 dispersion. A covered cell keeps its whole layer, and no barrier to getting through that is counted. Against 15 barriers of small molecules on Ru, Rh, Ir and NiAl, derived from measurements (three are those of functionals that match molecular beams, one of them RPBE), the mean absolute error was 0.41 eV (46% of the mean size) in rev-vdW-DF2, 0.50 (55%) in r²SCAN+rVV10, 0.35 (39%) in optB88-vdW and 0.16 (18%) in RPBE. On average rev-vdW-DF2 put the 7 from the gas 0.56 eV (77%) too low, the 5 splittings on the surface 0.29 eV (31%) too low and the 3 recombinations 0.28 eV (22%) too high. In rev-vdW-DF2, 29 differences between them of over 0.2 eV (0.87 on average) were 58% off, and 86% had the right sign. So rev-vdW-DF2 missed our pass mark (0.2 eV and 25%, with differences under 50% off and 85% right in sign). RPBE met it. Trends between faces are barely tested. No measured case had a halogen, a precursor or a large ligand, or was on Mo or a silicide. That check is of clean faces. Among spectators only two values were checked, water's binding among O on Ru and CO's barrier to burning among O on Rh (with 0.44 of a layer, against the measured 0.5), and the mean absolute error was 0.18 eV (20% of the mean size) in rev-vdW-DF2, 0.33 (37%) in r²SCAN+rVV10, 0.18 (21%) in optB88-vdW and 0.27 (30%) in RPBE. These are too few for a pass."], "members": [{"member": "none", "rev-vdW-DF2": -3.2, "r²SCAN+rVV10": -3.67, "optB88-vdW": -3.27, "RPBE": -1.4}, {"member": "Cl*, 4 in the cell, or 2.5 a nm²", "note": "Its own record lists doubts.", "rev-vdW-DF2": -3.15, "r²SCAN+rVV10": -3.61, "optB88-vdW": -3.24, "RPBE": -1.2}, {"member": "NH*, 6 in the cell, or 3.8 a nm²", "note": "Its own record lists doubts.", "rev-vdW-DF2": -3.05, "r²SCAN+rVV10": -3.48, "optB88-vdW": -3.16, "RPBE": -1.17}, {"member": "C2H5*, 8 in the cell, or 5.1 a nm²", "note": "Its own record lists doubts.", "rev-vdW-DF2": -1.65, "r²SCAN+rVV10": -2.1, "optB88-vdW": -1.7, "RPBE": 1.43}, {"member": "H*, 8 in the cell, or 5.1 a nm²", "note": "Its own record lists doubts.", "rev-vdW-DF2": -2.98, "r²SCAN+rVV10": -3.49, "optB88-vdW": -3.05, "RPBE": -1.08}, {"member": "O*, 8 in the cell, or 5.1 a nm²", "note": "Its own record lists doubts.", "rev-vdW-DF2": -2.01, "r²SCAN+rVV10": -2.58, "optB88-vdW": -2.1, "RPBE": 0.07}, {"member": "NH*, 9 in the cell, or 5.7 a nm²", "note": "The Rh–F distance is already 2.44 Å in the minimum before this saddle, which is past what counts as a bond. Its own record lists doubts.", "rev-vdW-DF2": -2.45, "r²SCAN+rVV10": -2.95, "optB88-vdW": -2.52, "RPBE": -0.29}, {"member": "CH3*, 10 in the cell, or 6.4 a nm²", "note": "Its own record lists doubts.", "rev-vdW-DF2": -1.97, "r²SCAN+rVV10": -2.32, "optB88-vdW": -2.23, "RPBE": 0.46}, {"member": "Cl*, 10 in the cell, or 6.4 a nm²", "note": "The saddle's mode hardly changes the reacting Rh–P distance, so it's mainly another motion, such as a turn, a slide or an approach to the slab. Its own record lists doubts.", "rev-vdW-DF2": -0.62, "r²SCAN+rVV10": -0.7, "optB88-vdW": -0.92, "RPBE": 1.45}, {"member": "CO*, 12 in the cell, or 7.6 a nm²", "note": "The Rh–F distance is already 2.55 Å in the minimum before this saddle, which is past what counts as a bond. Its own record lists doubts.", "r²SCAN+rVV10": -2.8, "optB88-vdW": -2.27, "RPBE": 0.85}, {"member": "O*, 16 in the cell, or 10.2 a nm²", "note": "Its own record lists doubts.", "rev-vdW-DF2": -1.1, "r²SCAN+rVV10": -2.04, "optB88-vdW": -1.24, "RPBE": 1.44}, {"member": "Si*, 16 in the cell, or 10.2 a nm²", "note": "On the lowest proposed path DFT couldn't converge this step's saddle, so the barrier is only an estimate, which may be too high or too low. Its own record lists doubts.", "rev-vdW-DF2": -3.3, "r²SCAN+rVV10": -3.68, "optB88-vdW": -3.32, "RPBE": -1.81}, {"member": "Al*, 18 in the cell, or 11.4 a nm²", "note": "Its own record lists doubts. ", "rev-vdW-DF2": -3.39, "r²SCAN+rVV10": -3.66, "optB88-vdW": -3.49, "RPBE": -2.17}, {"member": "H*, 20 in the cell, or 12.7 a nm²", "note": "Its own record lists doubts.", "r²SCAN+rVV10": -2.75, "optB88-vdW": -2.36, "RPBE": -0.3}, {"member": "Zn*, 25 in the cell, or 15.9 a nm²", "note": "In DFT a rough band between a minimum of the reactants and one of the products showed no saddle above both, so the top is the highest minimum on it. Its own record lists doubts.", "rev-vdW-DF2": -1.32, "r²SCAN+rVV10": -1.39, "optB88-vdW": -1.54, "RPBE": -0.16}, {"member": "B*, 37 in the cell, or 23.5 a nm²", "note": "Its own record lists doubts. ", "rev-vdW-DF2": -3.1, "r²SCAN+rVV10": -3.08, "optB88-vdW": -3.17, "RPBE": -1.62}]}]}